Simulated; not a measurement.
{"molecule": "CoCl2Br", "what": "The cross section and rate for the ionisation of bromodichlorocobalt by electrons, with its polarisability, in the gas", "formula": "BrCl2Co", "about": "Each species is calculated as one molecule in vacuum, in its lowest form found. Molecules are chosen to fill series, and some have never been made.", "series": ["The ions of MCl2Br, in the gas", "The ions of CoCl2X, in the gas", "The ions of CoClₙBr, in the gas", "The ions of CoCl₃₋ₙBrₙ, in the gas"], "method": {"structure": "The lowest form found of the neutral, a quintet, from starts that the learned potential OrbMol-v2 proposed. It was relaxed in ωB97X-D3(BJ), in PySCF.", "cross_section": "The binary-encounter-Bethe (BEB) model of Kim and Rudd (Phys. Rev. A 50, 3954), a formula with no fitted constant, on the binding and kinetic energies of Hartree–Fock orbitals from PySCF 2.15.1. Those are in def2-TZVP. The level with the largest share (92%) of the orbital that ωB97X-D3(BJ)'s ion lacks is moved to ωB97M-V's vertical ionisation energy, as is any that lies above that, and the others keep Hartree–Fock's energies, which are often too deep. The rates depend strongly on those levels, so they're rougher than the peak. It's the total over all the ions that a collision gives, but leaves out excitation followed by autoionisation. Orbitals of like energies are listed together. Atoms beyond Ne have that basis uncontracted, and SBKJC core potentials, after Huo and Kim (Chem. Phys. Lett. 319, 576). Ionisation from those cores is left out.", "on_G₀W₀'s_levels": "The same sum, on ωB97X-D3(BJ)'s orbitals in that basis, with their binding energies from PySCF's G₀W₀ (density-fitted, by analytic continuation), and with no level moved. Each estimates a band of the photoelectron spectrum, without spin–orbit coupling, though beyond about 20 eV a real band often breaks up into satellites. Levels that DFT puts deeper than 40 eV only keep DFT's energies, and are marked so. A level's make-up is Löwdin's, in the free atoms' orbitals. Each spin has levels of its own, which only roughly stand for the ion's multiplets.", "dipole_and_polarisability": "ωB97M-V without its VV10 term, in PySCF, with all electrons in x2c-TZVPPall and diffuse functions. The polarisability is the electronic part alone, from the dipole in small static fields."}, "checks_against_measurements": ["On 1 measured peak cross section of a transition metal's compound, BEB on Hartree–Fock's levels is off by 0.30 Å² (2.0%), but that is too few to judge. BEB on G₀W₀'s levels is off by 9.7%.", "The rates, and the cross sections away from the peak, aren't checked.", "On 23 measured first photoelectron bands of transition metals' compounds (mostly closed shells), G₀W₀ is off by a mean of 0.25 eV (2.6%) and at most 0.7 eV, which passes the limit of 5% that was set beforehand. Their deeper levels aren't checked.", "On 16 measured polarisabilities (of hydrides, halides, three metallocenes and OsO4), ωB97M-V is off by a mean of 0.31 Å³ (3.6%), which passes the limit of 6% that was set beforehand, as do its trends. It had no case like this one, so this counts as unchecked."], "vertical_ionisation_energy_eV": {"ωB97M-V": 10.85, "PBE0-D3(BJ)": 10.71, "r²SCAN-D4": 10.65, "B2GP-PLYP-D3(BJ)": 10.85, "CCSD(T)": 10.95}, "Hartree–Fock_orbitals_[binding_eV,kinetic_eV,electrons]": [[11.6, 20.9, 1, "moved to the ionisation energy"], [12.1, 20.7, 3], [12.7, 31.9, 1], [13.2, 27.9, 2], [13.3, 24.0, 3], [13.7, 22.0, 2], [13.9, 38.2, 1], [14.2, 21.4, 1], [14.5, 26.5, 1], [14.8, 38.2, 1], [15.4, 31.5, 1], [16.1, 25.5, 1], [21.5, 209.7, 1], [25.5, 222.3, 1], [27.2, 168.2, 1], [27.3, 237.8, 2], [27.4, 196.6, 1], [28.3, 15.4, 1], [29.3, 70.6, 1], [29.8, 16.8, 2], [30.6, 53.8, 1], [30.7, 34.8, 1], [82.9, 114.8, 3], [95.6, 118.4, 2], [96.7, 118.9, 1], [127.5, 60.6, 1], [138.5, 61.9, 1]], "BEB_cross_section_Å²": {"12 eV": 0.0787, "15 eV": 1.32, "20 eV": 4.39, "30 eV": 8.24, "50 eV": 11.4, "70 eV": 12.0, "100 eV": 11.6, "200 eV": 9.19, "500 eV": 5.47, "1000 eV": 3.35}, "its_peak": {"eV": 72, "Å²": 12.0}, "BEB_rate_coefficient_for_Maxwellian_electrons_m³_per_s": {"kT = 2 eV": {"value": 1.8e-16, "with_the_methods'_highest_and_lowest_ionisation_energies": [1.7e-16, 1.8e-16]}, "kT = 3 eV": {"value": 1.9e-15, "with_the_methods'_highest_and_lowest_ionisation_energies": [1.9e-15, 1.9e-15]}, "kT = 5 eV": {"value": 1.4e-14, "with_the_methods'_highest_and_lowest_ionisation_energies": [1.4e-14, 1.5e-14]}, "kT = 10 eV": {"value": 8.1e-14, "with_the_methods'_highest_and_lowest_ionisation_energies": [8.1e-14, 8.2e-14]}}, "on_G₀W₀'s_levels": {"G₀W₀_levels_[binding_eV,kinetic_eV,electrons,make-up]": [[10.9, 22.4, 1, "55% Br 4p, 44% Cl 3p"], [11.2, 40.3, 1, "76% Br 4p"], [11.4, 54.7, 1, "53% Cl 3p, 38% Br 4p"], [11.5, 28.8, 2, "88% Br 4p"], [12.0, 34.3, 1, "89% Cl 3p"], [12.2, 24.8, 1, "64% Cl 3p, 31% Br 4p"], [12.2, 39.0, 2, "90% Cl 3p"], [12.3, 29.0, 1, "92% Cl 3p"], [12.4, 22.0, 1, "66% Cl 3p, 30% Br 4p"], [12.4, 96.8, 1, "37% Co 3d, 27% Cl 3p"], [12.8, 23.6, 1, "88% Cl 3p"], [13.1, 21.9, 1, "65% Cl 3p, 33% Br 4p"], [13.1, 88.2, 1, "42% Co 3d, 37% Cl 3p"], [13.2, 28.0, 1, "81% Cl 3p"], [13.5, 69.4, 1, "64% Cl 3p, 31% Co 3d"], [14.0, 63.9, 1, "50% Cl 3p"], [14.2, 123.4, 1, "55% Co 3d, 32% Cl 3p"], [15.7, 182.4, 1, "80% Co 3d"], [16.2, 218.9, 2, "96% Co 3d"], [16.5, 197.0, 2, "88% Co 3d"], [24.2, 15.5, 1, "90% Br 4s"], [24.7, 16.3, 1, "90% Br 4s"], [25.0, 16.5, 2, "90% Cl 3s"], [25.4, 18.3, 1, "96% Cl 3s"], [25.6, 16.4, 1, "83% Cl 3s"], [71.4, 114.1, 3, "100% Co 3p", "DFT's"], [76.3, 116.3, 3, "100% Co 3p", "DFT's"], [109.7, 60.1, 1, "99% Co 3s", "DFT's"], [114.3, 60.9, 1, "99% Co 3s", "DFT's"]], "BEB_cross_section_Å²": {"12 eV": 0.178, "15 eV": 2.0, "20 eV": 5.2, "30 eV": 9.36, "50 eV": 12.8, "70 eV": 13.5, "100 eV": 13.2, "200 eV": 10.7, "500 eV": 6.45, "1000 eV": 3.98}, "its_peak": {"eV": 74, "Å²": 13.5}, "BEB_rate_coefficient_for_Maxwellian_electrons_m³_per_s": {"kT = 2 eV": 2.5e-16, "kT = 3 eV": 2.5e-15, "kT = 5 eV": 1.8e-14, "kT = 10 eV": 9.4e-14}, "agreement": "Its first level, at 10.93 eV, is within 1% of ωB97M-V's vertical ionisation energy without its spin–orbit shift. Its peak is 13% above that on Hartree–Fock's levels, and its rate at kT = 3 eV is 32% above theirs."}, "in_ωB97M-V": {"dipole_moment_D": 0.36, "mean_polarisability_Å³": 13.4}, "atoms_in_ωB97X-D3(BJ)_Å": "Co 0.000 0.000 0.000; Cl 0.580 -1.970 0.351; Cl -1.984 0.603 0.201; Br 1.532 1.493 -0.602", "run_times": ["ωB97X-D3(BJ) relaxations of a neutral species, with its vibrations, and its single points in four functionals and with spin–orbit coupling, and its ions at that structure, its Hartree–Fock orbitals and its dipole in small fields, in PySCF (4 atoms): 2,552 s on 4 vCPUs (AMD EPYC).", "ωB97X-D3(BJ) single points of a neutral and its cation, with the neutral's Hartree–Fock orbitals and G0W0 levels, in PySCF (4 atoms): 148 s on 4 vCPUs (AMD EPYC)."]}